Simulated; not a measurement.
{"formula": "WRuAl", "space_group": "Cmcm", "property": "electric field gradients and quadrupole couplings", "method": {"name": "r²SCAN", "program": "dft", "known_error": "In our tests on 74 crystals, 83 quadrupole couplings of various elements lay typically 10% from the measured ones, and within 25% four times in five, though small ones can be far off."}, "notes": ["The gradients are for atoms at rest. Vzz is the tensor's principal value of largest size. A coupling is the size of eQVzz/h, for the isotope's tabulated quadrupole moment Q (Stone, IAEA, INDC(NDS)-0833, 2021).", "Spin–orbit coupling is left out, which can move the gradients at and beside W. In our tests it moved some heavy elements' by next to nothing, and Bi's in Bi₂Se₃ by over half.", "We haven't compared a gradient at W with measurement, so the known error doesn't cover it."], "caution": "Some of these results are doubtful; see the notes after them.", "values": {"sites": {"W": {"Vzz_1e21_V_per_m2": 11.4, "asymmetry": 0.47}, "Ru": {"Vzz_1e21_V_per_m2": 3.86, "asymmetry": 0.55, "isotope": "101Ru", "quadrupole_coupling_size_MHz": 43.0, "highest_NQR_line_MHz": 12.2}, "Al": {"Vzz_1e21_V_per_m2": -0.5, "asymmetry": 0.35, "Vzz_axis": "along c", "isotope": "27Al", "quadrupole_coupling_size_MHz": 1.76, "highest_NQR_line_MHz": 0.517}}}, "structure": {"cell": {"a": 3.062, "b": 13.207, "c": 4.245}, "sites": [["W", "4c", 0, 0.2454, 0.25], ["Ru", "4c", 0, 0.5838, 0.25], ["Al", "4c", 0, 0.9217, 0.25]], "relaxed_in": "r²SCAN", "starting_structure": "a calculated one from the Alexandria database"}, "ground_state": {"method": "r²SCAN", "program": "dft", "energy_above_hull_meV_per_atom": 77, "magnetic_order": "none"}, "notes_on_the_results": {"notes": ["By Löwdin's projections, Al's p orbital along the axis of Vzz holds 0.77 electrons, and the two across it 0.77 each on average. These counts move charge from anions to cations, so they compare only between sites with like neighbours, and to about 0.03 electron. In our tests an imbalance of under 0.2 electron followed the gradient poorly.", "At W and Ru, a coarser mesh of k-points may change the gradient by up to a quarter, or by 0.04 × 10²¹ V/m² where it is small."]}, "run_times": {"this_property": ["r²SCAN single point with electric field gradients (6 atoms, 4,800 k-points): 9 s on 16 vCPUs (AMD EPYC).", "r²SCAN single point with electric field gradients (6 atoms, 2,304 k-points): 25 s on 4 vCPUs (AMD EPYC).", "r²SCAN single point (6 atoms, 1,080 k-points): 17 s on 4 vCPUs (AMD EPYC).", "Together these used 5.2 vCPU-minutes."]}}